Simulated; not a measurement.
{"formula": "CaNiH3", "space_group": "Pm-3m", "property": "Bader charges", "method": {"name": "r²SCAN, with Bader's analysis of the density", "program": "our DFT code", "known_error": "In our tests on over 100 crystals, our DFT code's and VASP's mean charges of an element differed by 0.01 e in the median, and by about 0.3 e at most, in perchlorates, where our DFT code's match a calculation with all the electrons."}, "notes": ["A Bader charge is not an oxidation state: in a salt it's usually smaller, and in an alloy it also counts how the atoms share the space.", "Our own script averages the atoms' charges, and gives any maximum of the density on a bond between two like atoms of a non-metal or metalloid to those atoms.", "Electrons between the atoms, as in an electride, count as an atom's unless the density has a maximum there."], "values": {"mean_charges_e": {"Ca": 1.43, "Ni": 0.0, "H": -0.48}, "mean_basin_volumes_Å3": {"Ca": 12.1, "Ni": 12.7, "H": 6.0}}, "structure": {"cell": {"a": 3.499}, "sites": [["Ca", "1a", 0, 0, 0], ["Ni", "1b", 0.5, 0.5, 0.5], ["H", "3c", 0, 0.5, 0.5]], "relaxed_in": "r²SCAN", "starting_structure": "a measured one, of the deuterated compound, from the Crystallography Open Database"}, "ground_state": {"method": "r²SCAN", "program": "our DFT code", "energy_above_hull_meV_per_atom": 0, "magnetic_order": "none"}, "run_times": {"this_property": ["Our DFT code, r²SCAN single point with Bader charges (5 atoms, 2,048 k-points): 4 s on 4 vCPUs (AMD EPYC)."]}}